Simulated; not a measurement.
{"formula": "Mg3WN4", "space_group": "Pmn2_1", "property": "point defect", "of": {"defect": "Nb on W's site"}, "method": {"name": "DD-RSH-CAM supercell at one k-point, with the atoms held where r²SCAN left them after a search in PBEsol, and corrected for its size", "program": "VASP 6.6.1, with our DFT code for the band gap and the permittivities, and pydefect 0.10.1 for the correction", "known_error": "Four deep acceptors' levels were 0.4 to 1.2 eV deeper than measured."}, "notes": ["Charges from +3 to −1 were calculated, in a supercell of 64 atoms whose images lie 10.3 Å apart. There, at one mean-value k-point, away from Γ, VASP relaxed 21 defect structures with PBEsol, and then, with r²SCAN, the best at each charge that the defect held. A relaxation stops, often at its first step in the second functional, once it is predicted to gain under 4 meV more in the first or 8 meV in the second, and that gain is counted. One that runs out of steps may have up to 50 meV left. The size correction (after Kumagai and Oba) uses a static permittivity of 8.0 to 9.9 by axis.", "VASP then ran DD-RSH-CAM on six of the defect's structures and on the perfect cell, with the atoms held. Those are the states that were stable in r²SCAN or might become so, with any other spin that lay lowest in PBEsol but that neither of the two could hold, and the hybrid hasn't tested any other charge. The valence-band top is the perfect cell's highest level, moved by r²SCAN's step from its k-point to the true top, and the gap of 5.6 eV is DD-RSH-CAM's by our DFT code. These values leave out spin–orbit coupling, which narrows the ground state's gap by 0.06 eV. DD-RSH-CAM's share of exact exchange falls from 100% at short range to 22% at long range, which is the inverse of the crystal's electronic permittivity, and is half way between at 0.4 Å. Where a band edge is made of d levels whose shell isn't full, DD-RSH-CAM's gap can be far too wide: by 1 to 3 eV in the monoxides from MnO to NiO (Liu et al., 2020, J. Phys.: Condens. Matter 32, 015502). In our tests it is 0.7 eV too wide in TiO₂, whose shell is empty, and in LiCoO₂, whose cobalt has no moment, it is 6.5 eV where HSE06 gives 4.2.", "Where Nb has a partly filled d or f shell, its levels are less sure, since its structures and spins come from semilocal functionals, and a hybrid too can misplace such a shell.", "This Nb has no valence electron left to give once the defect's charge is −1, so at +3 the further holes are on the host's atoms. Only the nearest neighbours are listed, so longer bonds may be left out.", "The remaining notes are on the crystal's structure and ground state.", "The gap in r²SCAN is typically 20 to 30% too narrow, by our tests."], "caution": "Some of these results are doubtful; see the notes after them.", "values": {"host_band_gap_eV": 5.57, "stable_charges": [3, 2, 0, -1], "transition_levels": [{"charges": "+3/+2", "above_valence_band_eV": 0.64, "below_conduction_band_eV": 4.93}, {"charges": "+2/0", "above_valence_band_eV": 1.13, "below_conduction_band_eV": 4.44}, {"charges": "0/-1", "above_valence_band_eV": 1.19, "below_conduction_band_eV": 4.38}]}, "structure": {"cell": {"a": 6.734, "b": 5.821, "c": 5.243}, "sites": [["Mg", "2a", 0, 0.1622, 0], ["Mg", "4b", 0.2477, 0.3312, 0.4994], ["W", "2a", 0, 0.8295, 0.4911], ["N", "2a", 0, 0.1361, 0.5978], ["N", "2a", 0, 0.8271, 0.1378], ["N", "4b", 0.2308, 0.6772, 0.5986]], "relaxed_in": "r²SCAN", "starting_structure": "a calculated one from the Open Quantum Materials Database"}, "ground_state": {"method": "r²SCAN", "program": "our DFT code", "energy_above_hull_meV_per_atom": 0, "magnetic_order": "none"}, "notes_on_the_results": {"notes": ["As the Fermi level rises through the gap, the defect's charge goes from +3 to +2, then 0, then −1. (+3/+2) lies 0.64 eV above the valence-band top and 4.93 eV below the conduction-band bottom. (+2/0) lies 1.13 eV above the valence-band top and 4.44 eV below the conduction-band bottom. It takes more than one electron at once (negative U), and there the charge +1 lies 0.68 eV higher. (0/−1) lies 1.19 eV above the valence-band top and 4.38 eV below the conduction-band bottom.", "Counting from the valence-band top, the study from r²SCAN's energies, in HSE06's gap of 4.8 eV, has (+3/+2) at 0.18 eV; (+2/0) unsettled at 0.25 eV; (0/−1) at 0.99 eV. That puts (+3/+2) 4.65 eV and (0/−1) 3.84 eV below HSE06's conduction-band bottom. That study's energy at a charge of 0 isn't plain r²SCAN's, whose self-interaction tends to spread a carrier. The trapped hole's energy is taken from its orbital, as calculated in the same structure without that carrier.", "At a charge of −1, it has 4 N at 1.93 to 1.96 Å, where W had 4 N at 1.87 Å. At a charge of 0, with one unpaired electron and 74% of the atoms' spin on two N and one Nb, it has 4 N at 1.94 to 1.97 Å, where W had 4 N at 1.87 Å. At a charge of +2, with one unpaired electron and 78% of the atoms' spin on two N, it has 4 N at 1.89 to 2.15 Å, where W had 4 N at 1.87 Å, and lies 0.9 Å off the site, and one N atom has moved 1.7 Å off its site, and two N have formed a bond of 1.40 Å. At a charge of +3, it has 5 N at 1.88 to 2.24 Å, where W had 4 N at 1.87 Å, and lies 0.9 Å off the site, and one N atom has moved 1.8 Å off its site, and two N have formed a bond of 1.30 Å.", "At a charge of +3, DD-RSH-CAM leaves a force of 2.9 eV/Å, net of any in the perfect cell, on an atom, so that state might gain up to some tenths of an eV by relaxing. With self-interaction taken out, the study in r²SCAN traps a hole 0.99 eV from the valence-band top, at a charge of 0. Methods can differ by half an eV or more on such a carrier, even on one structure."]}, "run_times": {"this_property": ["Our DFT code, r²SCAN DFPT permittivity and Born charges with their ground state (16 atoms, 48 k-points, further k-points of its own for the field's response): 14 s on 4 vCPUs (AMD EPYC 9R45).", "Our DFT code, RPA@r²SCAN dielectric matrix at one q-point with its ground state (16 atoms, 2 k-points, 857 empty bands, 150 eV screening cutoff): 13 s on 16 vCPUs (Intel Xeon).", "Our DFT code, DD-RSH-CAM single point (16 atoms, 36 k-points): 46 s on 16 vCPUs (AMD EPYC).", "Our DFT code, DD-RSH-CAM's screened stand-in single point with band energies (16 atoms, 36 k-points, bands at 8 k-points): 77 s on 16 vCPUs (AMD EPYC).", "Our DFT code, r²SCAN single point (16 atoms, 48 k-points): 9 s on 4 vCPUs (Intel Xeon 6975P-C).", "Our DFT code, HSE06 single point with band energies (16 atoms, 36 k-points, bands at 8 k-points): 68 s on 16 vCPUs (AMD EPYC).", "Our DFT code, r²SCAN single point with band energies (16 atoms, 108 k-points, bands at 4 k-points): 16 s on 4 vCPUs (Intel Xeon 6975P-C).", "Our DFT code, r²SCAN DFPT Γ-point phonons, permittivity and Born charges with their ground state (16 atoms, 48 k-points, further k-points of its own for the field's response): 95 s on 4 vCPUs (Intel Xeon Platinum 8488C).", "pydefect, finite-size charge corrections, 33 runs: 2 to 4 s each on 4 vCPUs, summing to 81 s.", "Its runs, timed or not, include those on the perfect crystal, and the semilocal search for the defect's structures."]}}